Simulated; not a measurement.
{"formula": "CrBr3", "space_group": "R-3", "property": "the electronic and static permittivities, Born charges and optical vibrations at Γ", "method": {"name": "the dielectric response, starting from the crystal as relaxed in PBE0", "program": "our DFT code", "run_in": "PBE0", "as_run": ["Our DFT code calculated the response to a field and the vibrations at Γ by perturbation theory in PBE0, for the relaxed crystal, in its magnetic order. The force constants come from a coarser k-mesh than usual, on which soft polar vibrations come out too soft."], "by_quantity": ["birefringence: PBE0, of the electrons alone, at long wavelengths; in size", "refractive index: PBE0, of the electrons alone, at long wavelengths"], "in_general": "Perturbation theory gives the electronic permittivity and, except in most magnets, the Born charges. Where it can't take the ground state's functional, another stands in. Harmonic vibrations give the ions' part. Against measurements, r²SCAN's electronic permittivity was typically 5% off (HSE06's 2%), at worst 31% high or 66% low, and the top frequency 3%. Across 120 crystals, r²SCAN's static permittivity was typically 4% off below 20, and 21% above. Our DFT code gives the electrons' response and force constants. A repeat uses VASP. Our own scripts take slopes where runs give only forces or Berry phases, impose symmetry and sum rules, find the modes, and apply Gonze and Lee's formulas.", "caveats": ["It is sometimes given in P3, a subgroup of this structure's R-3."]}, "notes": ["Our DFT code calculated the response to a field and the vibrations at Γ by perturbation theory in PBE0, for the relaxed crystal, in its magnetic order. The force constants come from a coarser k-mesh than usual, on which soft polar vibrations come out too soft."], "caution": "Some of these results are doubtful; see the notes after them.", "structure": {"cell": {"a": 6.401, "c": 21.11}, "sites": [["Cr", "6c", 0, 0, 0.1666], ["Br", "18f", -0.0247, 0.3087, 0.0989]], "relaxed_in": "PBE0", "starting_structure": "a measured one from the Crystallography Open Database"}, "values": {"electronic_permittivity": 3.7, "static_permittivity": 4.7, "refractive_index": 1.923, "birefringence": 0.392, "lowest_optical_vibration_at_Γ_in_cm⁻¹": 68, "highest_vibration_at_Γ_without_the_longitudinal_shift_in_cm⁻¹": 313, "highest_vibration_at_Γ_with_the_longitudinal_shift_in_cm⁻¹": 319}, "notes_on_the_results": {"notes": ["Electronic permittivity ε∞, with the ions held: 4.18 in the plane of a and b and 2.73 along c, with a mean of 3.70. Well below the gap and above the vibrations, the mean gives a refractive index of 1.923, and the birefringence is 0.392, with the lower index for a field along c.", "Born charges in e, as means over directions: Cr +2.35 (principal values +1.07, +2.99 and +2.99), Br −0.78 (principal values −1.61, −0.68 and −0.07).", "Static permittivity, with the ions free and the cell held: 5.65 in the plane of a and b and 2.87 along c, with a mean of 4.72. Of the 1.02 that the ions add to the mean, 0.89 comes from the vibration at 254 cm⁻¹ (kinetic energy 78% Cr and 22% Br) and 0.08 from that at 155 cm⁻¹ (100% Br). The polar vibrations' mean frequency, weighted by what each adds and taken over inverse squares, is 239 cm⁻¹. That leaves out those under 155 cm⁻¹, which together add only 0.01.", "Optical vibrations at Γ, without the longitudinal shift, in cm⁻¹: 68 (×2), 76*, 97, 104* (×2), 119, 139 (×2), 149 (×2), 155* (×2), 178, 181*, 237, 254* (×2), 276 (×2), 313*. Those marked * are infrared-active. The lowest one's kinetic energy is 100% Br, and the highest one's 80% Cr and 20% Br. With the field that a long polar wave brings, the highest frequency in any direction is 319 cm⁻¹."], "on_the_method": {"caveats": ["Its layers, chains or molecules are all but unbound in this functional, so its volume probably depends on where the relaxation stopped."]}}, "run_times": {"this_calculation": ["Our DFT code, PBE0 DFPT Γ-point phonons with their ground state (8 atoms, 16 k-points, spin-polarised): 7.6 min on 16 vCPUs (AMD EPYC).", "Our DFT code, PBE0 single point (8 atoms, 25 k-points, spin-polarised): 10 s on 16 vCPUs (AMD EPYC).", "Our DFT code, PBE0 DFPT permittivity and Born charges with their ground state, 2 runs (8 atoms, spin-polarised): 6.4 min (25 k-points) and 17 min (81 k-points) on 32 vCPUs (AMD EPYC).", "Together these used 15 vCPU-hours."]}}